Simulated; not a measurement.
{"film": "amorphous InGaZnO₄ (cooled at 270 K/ps)", "defect": "one H in an oxygen vacancy", "method": "Plane-wave PAW DFT in VASP 6.6.1, with the potentials In_d, Ga_d_GW, Zn, O and H, at 450 eV, in a periodic amorphous cell of about 72 metal atoms, made self-consistent at the one k-point (¼, ¼, ¼). Each run begins with a rough one in PBEsol, which in a charged cell gives a BRMIX warning, as it starts from neutral atoms. Every run is a single point at a structure that r²SCAN relaxed in our DFT code, in a cell that a learned potential had quenched. A defect's structure is a minimum from a search about one site. It needn't be the lowest there, nor its charge the stable one. The cell has one defect for about 100 O, and a uniform background cancels any charge. Its O are matched to the perfect film's by the least movement, which also names any vacant site, and a distance from the defect is from the nearest of that site and its H. r²SCAN and LAK are meta-GGAs, and HSE06 is a screened hybrid. A quadrupole coupling, as NMR sees it, is C_Q = eQV_zz/h, where V_zz is the largest principal value in size of the electric field gradient at the nucleus, with the atoms at rest and no spin. η is that tensor's asymmetry, from 0 to 1, and near 1 the sign of C_Q means little. Q is 2.85783 for ²H, −25.58 for ¹⁷O, 772 for ¹¹⁵In, 107 for ⁷¹Ga and 122 for ⁶⁷Zn, in mb (Pyykkö, Mol. Phys. 116, 1328, 2018), the last good to 8%. The cores are frozen, so their polarisation is left out. The atoms described are any H, any hydroxyl's O, the nearest metal to any H on metal and, where electrons are trapped, the nearby metal or pair of metals whose spheres gain most s electrons in r²SCAN. Beside an H, those must also match the metals that hold the electrons in our DFT code. If that leaves no O or no metal, the most changed one is added, which is that within 4 Å whose 1s level the defect moves most, up or down. In, Ga and Zn count as bonded to O within 2.65, 2.35 and 2.5 Å, and to H within 2.45, 2.2 and 2.25, and H to O within 1.3.", "film's_making": "The film is modelled by 8 cubic, periodic and stoichiometric cells of 168 atoms, with no surface and no hydrogen of their own. A learned potential cooled each from a melt, at 270 K/ps from 1,900 to 700 K, at no pressure. r²SCAN relaxed the cells to zero pressure, though a cube keeps a shear stress of about 1 GPa, and aged them: it put a vacancy (neutral, and +2) or a proton at each O, or a hydride beside each metal atom, relaxed, undid that and relaxed again, and kept any form that was over 0.04 eV lower with no O–O or metal–metal bond. A wider search can still find lower ones. A sputtered or ALD film isn't made so, and its structure may differ.", "known_errors": "Against PySCF's r²SCAN with all electrons in 11 small molecules, the gradients at In, Ga and Zn were on average 10 to 12% too small with the usual potentials, and 2 to 4% with semicore ones, which free the next s and p shells. With either they were about 4% too small at O, and 3% too large at H. In four cells of amorphous InGaZnO₄, semicore potentials raised In's by 10%, Ga's by 9% and Zn's by 4%. No value here is corrected for that. In five defects' cells with the usual potentials, a cutoff of 600 eV or four k-points moved an element's in r²SCAN by under 1% on average. No larger cell was tried, and no second code has repeated a film.", "lab_check": "Against seven measured couplings of Zn, Ga and O in crystalline oxides and hydroxides, r²SCAN's median miss was 20%, which misses our bar of 15%, LAK's 20% and HSE06's 18%. r²SCAN's were 20 to 26% too small at three Ga, 43% at the one Zn, and up to 17% too large at three O. With semicore potentials, which we tried afterwards, its median miss was 18%. We found none at In or H, or in a film.", "series": "Quadrupole couplings: single H atoms in oxygen vacancies in amorphous InGaZnO₄ (cooled at 270 K/ps)", "cell": {"name": "cell 2, site 153", "atoms_with_no_defect": "In24 Ga24 Zn24 O96", "side_Å": 13.05, "film's_density_g/cm³": 5.75}, "charge": "+1", "hydrogen_is": "H on metal", "metals_about_the_vacant_site_in_the_perfect_film": "InGaZn2", "atoms_within_4_Å_of_the_defect_or_described_below,_by_their_numbers_in_this_cell,_xyz_in_Å": "the vacant site: -0.90 0.69 0.19; H 167: 0.00 0.00 0.00; Ga 37: 0.62 1.35 -0.64; O 129: -2.27 0.13 1.13; Zn 65: -1.41 -1.09 -0.47; In 5: -1.82 2.30 1.13; O 123: 0.03 2.81 0.31; Zn 54: -1.06 -0.23 2.65; O 103: 0.83 -0.28 2.56; O 161: -0.48 -1.62 -2.16; O 116: 0.16 1.39 -2.39; O 72: 2.44 1.31 -0.47; O 139: -3.19 -0.78 -1.43; O 162: -0.95 1.79 3.17; Ga 24: 1.86 -1.66 2.03; Zn 55: 0.63 -0.33 -3.15; Zn 48: 3.14 -0.65 -1.06; O 140: -2.97 2.02 -2.13; O 153: 0.83 -3.03 1.31; O 78: 3.00 -1.54 0.62; O 73: -2.08 -2.73 0.52; Ga 27: -4.05 0.85 -1.26; O 152: -2.85 3.81 -0.06; In 23: -3.52 -1.64 1.72; O 111: 2.68 -0.01 -2.80; O 145: -3.40 2.87 2.34", "nuclei": [{"nucleus": "²H of atom 167", "is": "an H on metal", "neighbours_(and_how_many_O_each_metal_has)": "Ga at 1.62 Å (3 O), Zn at 1.84 Å (4 O); nearest O at 2.54 and 2.70 Å", "C_Q_MHz": {"r²SCAN": 0.074, "LAK": 0.077, "HSE06": 0.077}, "η": {"r²SCAN": 0.14, "LAK": 0.13, "HSE06": 0.15}}, {"nucleus": "¹⁷O of atom 129", "is": "the most changed O within 4 Å", "neighbours_(and_how_many_O_each_metal_has)": "Zn at 1.98 Å (4 O), Zn at 2.18 Å (4 O), In at 2.21 Å (6 O), In at 2.25 Å (6 O)", "from_the_defect_Å": 1.75, "in_the_perfect_film": "Zn at 1.85 Å (4 O), Zn at 1.92 Å (4 O), In at 2.08 Å (6 O)", "moved_from_there_Å": 1.22, "in_the_perfect_film_in_r²SCAN": {"C_Q_MHz": 3.12, "η": 0.3}, "C_Q_MHz": {"r²SCAN": -3.58, "LAK": -3.45, "HSE06": -3.86}, "η": {"r²SCAN": 0.49, "LAK": 0.46, "HSE06": 0.47}}, {"nucleus": "⁷¹Ga of atom 37", "is": "the nearest metal to an H on metal", "neighbours": "O at 1.81, 1.83 and 1.84 Å; H at 1.62 Å; nearest metal Zn at 3.03 Å", "from_the_defect_Å": 1.62, "in_the_perfect_film": "O at 1.80, 1.82, 1.85 and 1.88 Å; nearest metal In at 2.97 Å", "moved_from_there_Å": 0.23, "in_the_perfect_film_in_r²SCAN": {"C_Q_MHz": 13.9, "η": 0.56}, "C_Q_MHz": {"r²SCAN": -7.4, "LAK": -7.4, "HSE06": -7.7}, "η": {"r²SCAN": 0.77, "LAK": 0.78, "HSE06": 0.76}}], "other_atoms_within_4_Å": {"columns": "the atom (and its neighbours), its distance from the defect in Å, C_Q in MHz in the perfect film in r²SCAN, the same here in r²SCAN, LAK and HSE06, and η here in r²SCAN", "rows": ["Zn 65 (4 O and 1 H, was 4 O) 1.84 13.0 -13.4 -13.7 -13.9 0.50", "In 5 (6 O) 2.08 276 272 268 285 0.84", "O 123 (InGa2) 2.32 4.59 5.59 5.15 5.89 0.64", "Zn 54 (4 O) 2.63 -38.1 29.1 29.6 29.5 0.61", "O 103 (InGaZn) 2.70 4.76 4.58 4.22 4.79 0.86", "O 161 (Zn4) 2.75 -2.81 -2.65 -2.50 -2.73 0.49", "O 116 (InGaZn) 2.77 4.47 4.57 4.20 4.81 0.96", "O 72 (InGaZn2) 2.81 -3.65 -3.17 -2.89 -3.42 0.57", "O 139 (InGaZn2) 3.17 2.87 2.70 2.56 2.82 0.70", "O 162 (In3Zn) 3.18 3.81 2.58 2.30 2.76 0.36", "Ga 24 (4 O) 3.22 -21.2 -20.2 -20.2 -21.1 0.93", "Zn 55 (4 O, was 5 O) 3.23 25.1 25.3 25.7 25.6 0.19", "Zn 48 (4 O) 3.38 39.2 37.3 38.0 37.9 0.84", "O 140 (InGa2) 3.39 5.16 4.94 4.55 5.20 0.83", "O 153 (InGa2) 3.41 4.62 5.17 4.81 5.39 0.51", "O 78 (InGaZn) 3.43 5.30 5.60 5.24 5.79 0.30", "O 73 (InGaZn2, was In2Zn2) 3.47 4.35 -1.82 -1.64 -1.96 0.21", "Ga 27 (4 O) 3.47 19.0 19.1 19.2 19.9 0.41", "O 152 (InGaZn) 3.69 4.54 5.09 4.75 5.31 0.44", "In 23 (6 O) 3.83 115 -219 -217 -233 0.85", "O 111 (GaZn3) 3.88 2.94 2.76 2.68 2.82 0.96", "O 145 (InGaZn2, was InGaZn) 3.95 3.22 1.42 1.39 1.45 0.84"]}, "run_times": ["r²SCAN ground state, with core levels and field gradients, in VASP, 2 runs (168 atoms): 799 to 965 s each on 16 vCPUs (AMD EPYC, Intel Xeon).", "LAK ground state, with core levels and field gradients, in VASP (168 atoms): 802 s on 16 vCPUs (AMD EPYC).", "HSE06 ground state, with core levels and field gradients, in VASP (168 atoms): 3,829 s on 16 vCPUs (AMD EPYC)."]}